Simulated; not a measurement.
{"fragment": "CHOH", "formula": "CH2O", "face": "Ti₅Si₃(0001)", "about": "Part of a network of reactions for the thermal atomic layer deposition of Ti5Si3 on itself. The slab was cut from the crystal at rev-vdW-DF2's lattice (a = 7.444, c = 5.105 Å), and is 7.7 Å thick, with its lowest 53% of atoms held and Si and Ti outermost. In rev-vdW-DF2 it had the lowest surface energy of 13 endings of 3 low-index faces that aren't polar, each in its smallest cell, at chemical potentials midway between those of the film's equilibria with its two neighbouring solids. It's a magnet in rev-vdW-DF2, with up to 0.3 μB on an atom, and the learned potentials that proposed its structures take no spin. In rev-vdW-DF2's tests of this slab with Cl, CO and an adatom, a finer k-mesh than the energies' moved an energy of adsorption by up to 0.005 eV (0.2%), and more held layers by 0.08 eV (3.8%), where the percentages are of those energies' mean size. The moments lie in the slab's held underside, and the calculated crystal has none. They vary by a few μB a cell with the method and the k-mesh, at little cost in energy. r²SCAN+rVV10 would make the clean slab a stronger magnet, and 10 meV an atom lower than without spin, but that state isn't used.", "method": "Plane-wave PAW DFT. rev-vdW-DF2 made the structures and vibrations, from starts that learned potentials proposed, and r²SCAN+rVV10, optB88-vdW and RPBE are single points on those structures. optB88-vdW is close kin to rev-vdW-DF2, so their agreement shows little, and RPBE has no dispersion, so it binds large fragments too weakly. A star marks what is adsorbed. Each fragment is alone in its cell on a clean face, where a film that grows is crowded and rough. Energies are electronic, with no zero-point energy unless they say so. The slab is Ti54Si36, with its lowest 48 atoms held, in a cell of 1.44 nm² by 22.5 Å, with a dipole correction. Its k-mesh is 2×2 shifted for structures and 3×3 shifted for energies, which are extrapolated from a Gaussian smearing of 0.2 eV. Each energy had a search for lower electronic states. rev-vdW-DF2's also tested for a magnet, and the other methods have spin only where it found one. Free molecules and solids were relaxed in rev-vdW-DF2 too, in cells and meshes of their own, and each method has one cutoff for them and the slab. Atoms count as bonded within 1.22 times the sum of their covalent radii plus 0.1 Å, and hollows of different stacking aren't told apart. Wavenumbers are with the slab held still, so by the reduced mass the stretch of a bond to one of its atoms is too low, by up to about half where that atom is much the lighter.", "search": "The learned potential PET-MAD relaxed 40 starts, which were made by docking it at random sites. It then tried 16 changes to the lowest. Another learned potential relaxed 96 more starts. DFT relaxed 2 of the proposed structures.", "known_errors": ["Against 9 binding energies of H, O and small molecules on Ru, Rh and Ir, derived from measurements, the mean absolute error was 0.33 eV (29% of the mean size) in rev-vdW-DF2, 0.49 (43%) in r²SCAN+rVV10, 0.33 (29%) in optB88-vdW and 0.29 (25%) in RPBE. In rev-vdW-DF2, all of them were too strong. RPBE's error is mostly that of NH₃ and two alkanes, which it binds too weakly or not at all. In rev-vdW-DF2, 7 differences between them of over 0.2 eV (0.61 on average) were 25% off, and 100% had the right sign. So rev-vdW-DF2 missed our pass mark (0.2 eV and 25%, with differences under 50% off and 85% right in sign). Trends between faces are barely tested. No measured case had a halogen, a precursor or a large ligand, or was on Mo or a compound.", "A random 75 early fragments were searched again, about three times as hard and from another seed. In rev-vdW-DF2 that found a state over 0.1 eV lower (3% of a mean formation energy) in 6 of them, by at most 0.8 eV. The larger ones among them had had about 50 to 65 starts on PET-MAD, where later ones have 112."], "first_starts_that_became_something_else_on_PET-MAD": {"CH* + OH*": 4, "COH* + H*": 2}, "formation_energy_eV": {"reaction": "CH4(g) + H2O(g) → CHOH* + 2 H2(g)", "rev-vdW-DF2": 0.32, "r²SCAN+rVV10": 0.38, "optB88-vdW": 0.33, "RPBE": 1.19, "range": "0.87 eV, 157% of their mean size (0.06 eV without RPBE)", "signs": "agree"}, "in_rev-vdW-DF2": {"bonded": "C to 3 Ti; H to 1 Ti; O to 1 Ti", "bonds_to_the_slab_Å": {"C1–Ti(s)": [2.1, 2.21, 2.26], "H2–Ti(s)": [2.06], "O3–Ti(s)": [2.1]}, "own_bonds_Å": {"C1–H2": 1.14, "C1–O3": 1.5, "O3–H4": 0.98}, "bader_charge_e": -1.03, "bader_charges_e": {"C1": -0.51, "H2": -0.05, "O3": -1.05, "H4": 0.57}, "work_function_eV": {"clean": 4.54, "with_it": 4.43}, "d_band_centre_of_the_bonded_atoms_when_clean_eV": 0.95, "moment_of_the_cell_μB": {"clean": 2.07, "with_it": 3.14}, "largest_move_of_a_slab_atom_Å": 0.19, "wavenumbers_cm-1": "189 231 349 376 456 591 645 742 1093 1259 2576 3574", "poses_and_their_eV_above_it_on_the_structures_mesh": [["C to 3 Ti; H to 1 Ti; O to 1 Ti", 0.0], ["C to 1 Si and 2 Ti; H to 1 Ti; O to 1 Ti", 0.41]], "structure_Å": "C1 0.00 0.00 1.16; H2 -0.83 0.55 1.72; O3 0.04 -1.30 1.91; H4 0.96 -1.43 2.22; Ti(s) -0.11 -1.87 -0.10; Ti(s) -1.58 0.74 -0.20; Ti(s) 1.49 0.80 -0.09"}, "doubts": ["Some of these results are doubtful; see the notes after them."], "notes_on_the_results": {"doubts": ["It has no spin in r²SCAN+rVV10, which would make the slab a stronger magnet. Its energy includes rev-vdW-DF2's change with spin less the clean slab's, of -0.03 eV.", "It had the program's warning on its electronic state: unconfirmed state."]}, "run_times": ["a search for a fragment's poses with the learned potential PET-MAD (94 atoms): 231 s on 16 vCPUs (Intel Xeon).", "relaxations with a learned potential, and not DFT (94 atoms): 11 s on one shared H100.", "rev-vdW-DF2 relaxation of a slab, 3 runs (90 to 94 atoms): 360 to 1,334 s each on 16 vCPUs (AMD EPYC, Intel Xeon).", "rev-vdW-DF2 single point on a slab, with a search for lower electronic states, 5 runs (90 to 94 atoms): 129 to 2,607 s each on 16 vCPUs (AMD EPYC, Intel Xeon).", "r²SCAN+rVV10 single point on a slab, with a search for lower electronic states, 2 runs (90 to 94 atoms): 187 to 387 s each on 16 vCPUs (AMD EPYC, Intel Xeon).", "optB88-vdW single point on a slab, with a search for lower electronic states, 2 runs (90 to 94 atoms): 726 to 1,603 s each on 16 vCPUs (AMD EPYC, Intel Xeon).", "RPBE single point on a slab, with a search for lower electronic states, 2 runs (90 to 94 atoms): 799 to 1,472 s each on 16 vCPUs (AMD EPYC, Intel Xeon).", "rev-vdW-DF2 force constants of an adsorbate by finite differences in the DFT code (94 atoms): 816 s on 16 vCPUs (AMD EPYC)."]}